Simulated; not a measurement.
{"title": "Sn (second layer) + Si (top layer) → Sn (top layer) + Si (second layer), on H-covered Si(001)-2×1, strained by −3.0% in its plane", "sort": "direct exchange between the top two layers", "process": "epitaxy on Si from the vapour, or its doping, pretreatment or contamination", "equation": "Sn (second layer) + Si (top layer) → Sn (top layer) + Si (second layer)", "surface": "H-covered Si(001)-2×1, strained by −3.0% in its plane: rows of dimers, eight to a cell. Each dangling bond bears H.", "series": [{"series": "direct exchange between the top two layers, as the dopant changes (crystal: Si; face: (001)-2×1; cover: H; strain: strained by −3.0% in its plane)", "what_changes": "the dopant", "here": "Sn"}, {"series": "direct exchange between the top two layers, as the strain changes (dopant: Sn; crystal: Si; face: (001)-2×1; cover: H)", "what_changes": "the strain", "here": "strained by −3.0% in its plane"}, {"series": "direct exchange between the top two layers, as the cover changes (dopant: Sn; crystal: Si; face: (001)-2×1; strain: strained by −3.0% in its plane)", "what_changes": "the cover", "here": "H"}], "method": {"slab": "The slab has 7 atomic layers, and was built, before its strain, at the bulk's r²SCAN+rVV10 lattice constants. Its lowest two layers are held, as is the underside's ending of H. The top's reconstruction and cover were chosen, and weren't tested against others. For this record DFT relaxed all but the 64 held atoms of the slab's 160 (SnSi₁₁₁H₄₈), in a periodic cell of 14.91 by 14.91 Å at 90° (2.22 nm²) that is 25 Å high.", "dft": "Plane-wave PAW DFT in our DFT code, with a cutoff of 510 eV (around which the plane waves fade out), the single k-point (0.25, 0.25), Gaussian smearing of 0.02 eV and a dipole correction. Structures were converged on r²SCAN+rVV10's own forces, to 0.03 eV/Å unless a doubt says otherwise, by our optimiser, in which a learned potential only chooses the next point. Each energy is then a single point with a search for lower electronic states, magnetic ones included. The values in HSE06-D3(BJ), rev-vdW-DF2 and RPBE are such single points on r²SCAN+rVV10's structures, and not those methods' own minima or saddles. RPBE has no dispersion term, so can put a state that dispersion binds, as it does a large adsorbed molecule, far too high.", "search": "Paths were searched with the potential PET-MAD (PET-MAD-S 1.6, learned from r²SCAN without spin), with D3(BJ) added. It relaxed 32 chains of images to 2 given ends, and found 20 paths, repeats included. 5 of the lowest paths were then tried in DFT. The record gives one that runs downhill from the gas if there is one, and otherwise the lowest, preferring those without side reactions. Each saddle has a negative curvature in DFT, and was followed down on both sides. A lower path, or another reaction altogether, may exist.", "zero_point_terms": "They are harmonic, from the vibrations of 10 atoms at and around the reacting bonds, with all the others held. Each is for r²SCAN+rVV10's own states, and needn't suit a method whose value is between others.", "warnings": "The optimiser's points go through the program's interface for dynamics, which can warn of a trajectory's energy whenever the search jumps to an unrelated structure. A real change of electronic state at a given structure shows against its single point, and is then listed as a doubt."}, "known_errors": ["This sort of step hasn't been checked against measurements. Where 17 of our saddles' energies from the gas were set against experiments, mostly for small molecules on silicon and metals, r²SCAN+rVV10 was off by 0.38 eV on average (70% of their mean size), and too low in 16. On the same structures the error was 0.30 eV (55%) in rev-vdW-DF2, 0.28 eV (51%) in RPBE.", "In 94 random steps of this kind, a second search with two to four times the tries found a path more than 0.1 eV lower, or one with no barrier, in 6, where barriers averaged 1.0 eV. Six slower ones hadn't ended, and neither search can find a mechanism that wasn't among its routes.", "On our structures, mostly of non-metals, VASP's single points repeated 133 of r²SCAN+rVV10's barriers to 0.008 eV on average (1% of their mean size), and 159 reaction energies to 0.012 eV (1%). A finer k-mesh moved such values by under 0.01 eV on average (under 1%), and by 0.17 eV at most.", "Energies are electronic ones, extrapolated to no smearing, with no zero-point, thermal or entropy terms and no spin–orbit coupling. They hold for this slab and coverage, and the slab's size wasn't varied for this case."], "reacting_bonds": {"site_and_mechanism": "the two bonded atoms swap places directly, with no adatom or vacancy to help"}, "outcome": "4 saddles were found on the path.", "values": [{"quantity": "barrier", "definition": "The energy of saddle 2 less that of the surface before the step. It's the path's largest rise from a minimum to a later saddle.", "eV": {"r²SCAN+rVV10": 2.46, "HSE06-D3(BJ)": 2.52, "rev-vdW-DF2": 2.12, "RPBE": 2.15}, "agreement": "The slab's 3 methods with dispersion span 0.40 eV, or 16% of r²SCAN+rVV10's value.", "zero_point_term_to_add_eV": {"r²SCAN+rVV10": -0.08}}, {"quantity": "reverse barrier", "definition": "The energy of saddle 2 less that of the path's end. It's the largest such rise on the way back from the path's end.", "eV": {"r²SCAN+rVV10": 2.54, "HSE06-D3(BJ)": 2.59, "rev-vdW-DF2": 2.21, "RPBE": 2.28}, "agreement": "The slab's 3 methods with dispersion span 0.38 eV, or 15% of r²SCAN+rVV10's value.", "zero_point_term_to_add_eV": {"r²SCAN+rVV10": -0.05}}, {"quantity": "reaction energy", "definition": "The energy of the path's end less that of the surface before the step. It's negative where the step releases energy. The product is the minimum in which this path ends, and may not be the lowest.", "eV": {"r²SCAN+rVV10": -0.08, "HSE06-D3(BJ)": -0.07, "rev-vdW-DF2": -0.09, "RPBE": -0.12}, "agreement": "The slab's 3 methods with dispersion agree on the sign, and span 0.02 eV. RPBE, without dispersion, has the same sign as r²SCAN+rVV10.", "zero_point_term_to_add_eV": {"r²SCAN+rVV10": -0.03}}], "rate_constants": {"about": "log₁₀ of rates in s⁻¹ over one saddle at one site, by harmonic transition-state theory. Each takes its method's energies, and r²SCAN+rVV10's quantum vibrations of the atoms that the zero-point terms cover, with those under 50 cm⁻¹ raised to that. The spread is that of the methods with dispersion. It isn't the whole error, since tunnelling, other paths, anharmonic motion and the other atoms' entropy are left out. None is given where a barrier is too low for the theory, or from a molecule that the method binds by under 3kT. They haven't been checked against measurements, and aren't rates of growth or etching.", "tables": [{"of": "From the surface before the step over saddle 2.", "rates": [{"celsius": 400, "log10_per_second": {"r²SCAN+rVV10": -4.2, "HSE06-D3(BJ)": -4.6, "rev-vdW-DF2": -1.6, "RPBE": -1.9}, "spread_in_decades": 3.0}, {"celsius": 600, "log10_per_second": {"r²SCAN+rVV10": -0.1, "HSE06-D3(BJ)": -0.4, "rev-vdW-DF2": 1.9, "RPBE": 1.7}, "spread_in_decades": 2.3}, {"celsius": 800, "log10_per_second": {"r²SCAN+rVV10": 2.6, "HSE06-D3(BJ)": 2.3, "rev-vdW-DF2": 4.2, "RPBE": 4.0}, "spread_in_decades": 1.9}, {"celsius": 1000, "log10_per_second": {"r²SCAN+rVV10": 4.4, "HSE06-D3(BJ)": 4.1, "rev-vdW-DF2": 5.7, "RPBE": 5.6}, "spread_in_decades": 1.6}]}, {"of": "Backwards from the path's end over saddle 2.", "rates": [{"celsius": 400, "log10_per_second": {"r²SCAN+rVV10": -5.1, "HSE06-D3(BJ)": -5.5, "rev-vdW-DF2": -2.7, "RPBE": -3.2}, "spread_in_decades": 2.8}, {"celsius": 600, "log10_per_second": {"r²SCAN+rVV10": -0.8, "HSE06-D3(BJ)": -1.1, "rev-vdW-DF2": 1.1, "RPBE": 0.7}, "spread_in_decades": 2.2}, {"celsius": 800, "log10_per_second": {"r²SCAN+rVV10": 1.9, "HSE06-D3(BJ)": 1.7, "rev-vdW-DF2": 3.5, "RPBE": 3.2}, "spread_in_decades": 1.8}, {"celsius": 1000, "log10_per_second": {"r²SCAN+rVV10": 3.8, "HSE06-D3(BJ)": 3.6, "rev-vdW-DF2": 5.1, "RPBE": 4.8}, "spread_in_decades": 1.5}]}]}, "notes": ["Where two minima follow each other on the path, the saddle between them wasn't located. They can differ in conformation or in bonding.", "HSE06-D3(BJ)'s values are less sure, since the program warned of saddle 1, saddle 3 and saddle 4 (dispersion reference change)."], "states": {"about": "All of these are r²SCAN+rVV10's, unless a key names another method. An atom's number is its place in the cell, and a bonded neighbour is any atom within about 1.3 times the sum of the covalent radii, which at a saddle can be a mere contact. Energies count from the surface before the step, with any arriving gas far away. An imaginary wavenumber is from DFT's curvature along a direction that the optimiser's model gave, so its size is a lower limit. Stiff vibrations are the harmonic ones above 1300 cm⁻¹, of the atoms around the reacting bonds alone. Bader's charges are left out where their basins were doubtful, and on a slab with covalent bonds between like atoms, where their signs can mislead. Löwdin's are on another scale, and are too positive by the electrons that their orbitals miss, as their mean shows. A slab's gap and edges are those of the whole thin slab at its k-points, surface states and underside included, so they aren't the material's own. Those points omit Γ, so they can overstate even the slab's gap, and serve only to compare states. The dipole is the whole cell's, and is positive where its positive end is on top.", "in_order": [{"state": "the surface before the step", "is": "a minimum", "energy_eV": 0.0, "stiff_vibrations_per_cm": [2159, 2169, 2171], "bonded_neighbours_Å": {"Si11": "H159 1.49, Si27 2.32, Si12 2.39, Sn23 2.52", "Sn23": "Si11 2.52, Si7 2.52, Si38 2.53, Si39 2.56"}, "loewdin_charges_e": {"Si11": 0.11, "Sn23": 0.16, "mean of all atoms": 0.04}, "gap_eV": {"r²SCAN+rVV10": 1.68, "HSE06-D3(BJ)": 2.15}, "band_edges_from_the_vacuum_eV": {"r²SCAN+rVV10": {"highest_filled": -5.06, "lowest_empty": -3.38}, "HSE06-D3(BJ)": {"highest_filled": -5.31, "lowest_empty": -3.16}}, "dipole_e_Å": 0.27}, {"state": "the path's start", "is": "a minimum", "energy_eV": 0.0}, {"state": "saddle 1", "is": "a saddle", "energy_eV": 2.41, "imaginary_wavenumber_per_cm": 242, "stiff_vibrations_per_cm": [2034, 2130, 2171], "bonded_neighbours_Å": {"Si11": "H159 1.51, Si27 2.32, Si12 2.34, Si39 2.61, Sn23 2.78", "Sn23": "Si38 2.63, Si7 2.63, Si11 2.78, Si22 3.14"}, "loewdin_charges_e": {"Si11": 0.1, "Sn23": 0.19, "mean of all atoms": 0.04}, "gap_eV": {"r²SCAN+rVV10": 0.87, "HSE06-D3(BJ)": 1.26}, "dipole_e_Å": 0.27, "other_bonds_since_the_reactants": "Si11–Si39 and Si22–Sn23 formed, and Sn23–Si39 parted"}, {"state": "intermediate 1", "is": "a minimum", "energy_eV": 2.1, "other_bonds_since_the_reactants": "Si11–Si39, Si22–Sn23 and Sn23–H159 formed, and Sn23–Si39 parted"}, {"state": "saddle 2", "is": "a saddle", "energy_eV": 2.46, "imaginary_wavenumber_per_cm": 555, "stiff_vibrations_per_cm": [1925, 2117, 2165], "bonded_neighbours_Å": {"Si11": "H159 1.54, Si27 2.34, Si39 2.37, Si12 2.54, Sn23 2.65", "Sn23": "Si11 2.65, Si7 2.66, Si38 2.75, Si22 3.17"}, "loewdin_charges_e": {"Si11": 0.11, "Sn23": 0.11, "mean of all atoms": 0.04}, "gap_eV": {"r²SCAN+rVV10": 1.31, "HSE06-D3(BJ)": 1.7}, "dipole_e_Å": 0.28, "other_bonds_since_the_reactants": "Si11–Si39 and Si22–Sn23 formed, and Sn23–Si39 parted"}, {"state": "intermediate 2", "is": "a minimum", "energy_eV": 1.06, "other_bonds_since_the_reactants": "Si11–Si38, Si11–Si39 and Si12–H159 formed, and Si11–Si12, Si11–H159, Sn23–Si38 and Sn23–Si39 parted"}, {"state": "intermediate 3", "is": "a minimum", "energy_eV": 1.07, "other_bonds_since_the_reactants": "Si11–Si38, Si11–Si39 and Si12–H159 formed, and Si11–Si12, Si11–H159, Sn23–Si38 and Sn23–Si39 parted"}, {"state": "saddle 3", "is": "a saddle", "energy_eV": 2.25, "imaginary_wavenumber_per_cm": 622, "stiff_vibrations_per_cm": [1731, 2132, 2149], "bonded_neighbours_Å": {"Si11": "Si38 2.36, Si39 2.38, Si27 2.43, Sn23 2.53", "Sn23": "H159 1.75, Si11 2.53, Si7 2.62, Si12 3.16"}, "loewdin_charges_e": {"Si11": 0.0, "Sn23": 0.21, "mean of all atoms": 0.04}, "gap_eV": {"r²SCAN+rVV10": 1.41, "HSE06-D3(BJ)": 1.83}, "dipole_e_Å": 0.3, "other_bonds_since_the_reactants": "Si11–Si38, Si11–Si39, Si12–Sn23 and Sn23–H159 formed, and Si11–Si12, Si11–H159, Sn23–Si38 and Sn23–Si39 parted"}, {"state": "intermediate 4", "is": "a minimum", "energy_eV": 1.23, "other_bonds_since_the_reactants": "Si11–Si38, Si11–Si39, Si12–Sn23 and Sn23–H159 formed, and Si11–Si12, Si11–H159, Sn23–Si38 and Sn23–Si39 parted"}, {"state": "saddle 4", "is": "a saddle", "energy_eV": 2.25, "imaginary_wavenumber_per_cm": 144, "stiff_vibrations_per_cm": [1709, 2125, 2141], "bonded_neighbours_Å": {"Si11": "Si39 2.35, Si38 2.38, Si27 2.61, Si7 2.92, Sn23 2.94", "Sn23": "H159 1.76, Si12 2.68, Si7 2.84, Si11 2.94"}, "loewdin_charges_e": {"Si11": 0.03, "Sn23": 0.17, "mean of all atoms": 0.04}, "gap_eV": {"r²SCAN+rVV10": 1.01, "HSE06-D3(BJ)": 1.38}, "dipole_e_Å": 0.24, "other_bonds_since_the_reactants": "Si7–Si11, Si11–Si38, Si11–Si39, Si12–Sn23 and Sn23–H159 formed, and Si11–Si12, Si11–H159, Sn23–Si38 and Sn23–Si39 parted"}, {"state": "the path's end", "is": "a minimum", "energy_eV": -0.08, "stiff_vibrations_per_cm": [1876, 2159, 2166], "bonded_neighbours_Å": {"Si11": "Si7 2.31, Si39 2.32, Si38 2.33, Sn23 2.54", "Sn23": "H159 1.71, Si11 2.54, Si27 2.54, Si12 2.61"}, "loewdin_charges_e": {"Si11": -0.04, "Sn23": 0.28, "mean of all atoms": 0.04}, "gap_eV": {"r²SCAN+rVV10": 1.67, "HSE06-D3(BJ)": 2.14}, "dipole_e_Å": 0.27, "other_bonds_since_the_reactants": "Si7–Si11, Si11–Si38, Si11–Si39, Si12–Sn23, Sn23–Si27 and Sn23–H159 formed, and Si7–Sn23, Si11–Si12, Si11–Si27, Si11–H159, Sn23–Si38 and Sn23–Si39 parted"}]}, "structures": {"about": "Positions in Å of the reacting groups and the atoms that hold them, with the vacuum along +z. The slab is periodic in its plane, so two bonded atoms may be printed a cell apart. The minima and saddles are r²SCAN+rVV10's.", "the path's start": "Si7 8.23 3.53 15.40; Si11 8.22 7.66 15.40; Si12 10.60 7.49 15.24; Si22 3.55 5.59 13.91; Sn23 7.42 5.59 14.19; Si27 7.58 9.35 13.95; Si38 5.45 5.59 12.60; Si39 9.32 5.59 12.46; H159 7.72 7.82 16.79", "saddle 1": "Si7 8.21 3.51 15.43; Si11 8.54 7.32 14.74; Si12 10.85 7.50 15.11; Si22 3.61 5.58 13.81; Sn23 6.49 5.46 15.05; Si27 7.61 9.27 13.90; Si38 5.61 5.51 12.57; Si39 9.22 5.79 12.74; H159 8.12 6.93 16.14", "saddle 2": "Si7 8.15 3.50 15.47; Si11 8.23 6.97 14.25; Si12 10.60 7.44 15.05; Si22 3.58 5.58 13.87; Sn23 6.36 5.47 15.39; Si27 7.60 9.19 13.82; Si38 5.63 5.53 12.74; Si39 9.35 5.77 12.54; H159 8.78 6.60 15.65", "saddle 3": "Si7 8.55 3.37 15.80; Si11 7.50 6.58 13.80; Si12 10.60 7.22 15.35; Si22 3.64 5.62 13.94; Sn23 7.88 5.86 16.20; Si27 7.48 9.01 13.72; Si38 5.60 5.73 12.67; Si39 9.28 5.68 12.51; H159 8.89 7.00 17.06", "saddle 4": "Si7 8.25 3.88 15.40; Si11 7.58 6.31 13.92; Si12 10.80 7.37 15.34; Si22 3.66 5.60 13.95; Sn23 8.68 6.39 16.65; Si27 7.51 8.91 13.81; Si38 5.64 5.66 12.71; Si39 9.33 5.68 12.48; H159 7.45 7.64 16.71", "the path's end": "Si7 8.12 3.68 15.20; Si11 7.52 5.51 13.93; Si12 10.72 7.46 15.26; Si22 3.63 5.59 13.94; Sn23 8.11 7.45 15.47; Si27 7.52 9.39 13.94; Si38 5.58 5.58 12.64; Si39 9.32 5.60 12.46; H159 7.43 7.40 17.04"}, "run_times": ["r²SCAN+rVV10 relaxation in our DFT code, with the learned potential PET-MAD choosing the steps, 4 runs (160 atoms): 61 to 87 s each on 16 vCPUs (AMD EPYC).", "r²SCAN+rVV10 single point in our DFT code, with a search for lower electronic states, 14 runs (160 atoms): 82 to 414 s each on 16 vCPUs (AMD EPYC, Intel Xeon).", "search for the step's paths with the learned potential PET-MAD and D3(BJ) (160 atoms): 12,306 s on 16 vCPUs (AMD EPYC).", "r²SCAN+rVV10 search for saddles and their ends in our DFT code, with the learned potential PET-MAD choosing the steps (160 atoms): 3,172 s on 16 vCPUs (AMD EPYC).", "rev-vdW-DF2 single point in our DFT code, with a search for lower electronic states (160 atoms): 74 s on 16 vCPUs (AMD EPYC).", "RPBE single point in our DFT code, with a search for lower electronic states (160 atoms): 80 s on 16 vCPUs (AMD EPYC).", "HSE06-D3(BJ) single point in our DFT code, with a search for lower electronic states (160 atoms): 19 s on one H200.", "rev-vdW-DF2 single points on 5 structures in our DFT code, with a search for lower electronic states (160 atoms): 488 s on 16 vCPUs (AMD EPYC).", "RPBE single points on 5 structures in our DFT code, with a search for lower electronic states (160 atoms): 371 s on 16 vCPUs (AMD EPYC).", "HSE06-D3(BJ) single points on 5 structures in our DFT code, with a search for lower electronic states (160 atoms): 104 s on one H200.", "r²SCAN+rVV10 force constants by finite differences in our DFT code, 6 runs (160 atoms): 569 to 911 s each on 16 vCPUs (AMD EPYC)."]}